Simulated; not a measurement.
{"material": "amorphous SiO₂/largely crystalline HfO₂ with an oxide layer of 75% C and 25% Dy", "family": "dipole layers between amorphous silica and largely crystalline hafnia", "design": {"dopant": "Dy", "codopant": "C", "share": 75}, "added_cations_1e14_per_cm2": {"C": 5.44, "Dy": 1.81}, "method": "Learned potentials made this structure. NEP89 quenched the two films, and PET-MAD relaxed them, and then, with every mass set to 25 u, melted the middle of the stack at 5000 K, held it at 3200 K for 4.5 ps, cooled it to 1400 K in 9 ps and then to 100 K, and relaxed it. r²SCAN in our DFT code at 500 eV (PAW, Γ point, dipole correction) then relaxed it for up to 12 steps, towards 0.12 eV/Å. Atoms tagged 0 stayed where the potentials put them, and those tagged 2 moved as one body. The undoped stacks' and crystalline oxides' values were calculated beforehand in our DFT code, with the same PAW files. A threshold shift is the vacuum step of a blank, which is the same stack with a layer of HfO₂, less this stack's. The learned potential is poor for open 4f shells, so it melted Y in place of Dy, and only the DFT relaxation tells the two apart. There Dy is trivalent, with its 4f electrons held in the core, so their levels are left out of the gap. In trials with C alone, no chain of bonds joined the silica to the hafnia in 12 of 16 cells. The shift of such a cell is that of two separate faces with the oxide between them, and not of a bonded gate stack. About half of the carbon was free CO₂.", "check_against_measurements": "This method missed its check: for six elements, differences between mean shifts were 0.32 V off, where 0.25 was allowed and predicting no change gives 0.44. That supports a large change's direction, and not its size. The other quantities are unchecked. No measured shift was compared for C. Measured with Dy alone, in other stacks: about −0.25 V from a 1 nm cap, of which an unknown share reached the interface (Van Elshocht et al., Journal of Vacuum Science and Technology B 27, 209, 2009).", "limits": "There is no silicon channel, gate metal or fixed charge, and the layer was put at the interface by hand. The potentials have no explicit long-range electrostatics. PET-MAD's energies favour large dipoles more than r²SCAN's do, so it probably exaggerates differences between layers. The slab's free faces can set its gap. The melt's height is fixed by an assumed volume for each oxide, which the added thickness mostly repeats.", "note": "This is one small glass. Its step scatters from glass to glass by 0.6 to 1.2 V, depending on the layer, so only the mean of many is a prediction. A state's shares are as our DFT code divides it among the atoms, and another division would give other shares.", "caution": "Some of these results are doubtful; see the notes after them.", "zero_of_the_shifts": "The blank only adds HfO₂ to HfO₂, which should shift nothing, yet its vacuum step lies 0.26 ± 0.05 V from that of the stack with no layer, for an unknown cause. So the zero of these shifts is unsure by about that much, and those from the blank were mostly more negative than the measured ones.", "r2SCAN": {"vacuum_step_hafnia_less_silica_eV": -1.892, "slab_gap_eV": 4.166, "highest_filled_state_shares": {"Si": 0.0, "O": 0.93, "Hf": 0.06, "C": 0.0, "Dy": 0.0}, "lowest_empty_state_shares": {"Si": 0.0, "O": 0.39, "Hf": 0.61, "C": 0.0, "Dy": 0.0}, "threshold_shift_V": 0.487, "largest_force_left_eV_per_angstrom": 0.162, "dopants": {"C": {"effective_coordination_number": 2.44, "oxygen_bond_angstrom": 1.218, "share_of_its_oxygens_on_Si": 0.0, "share_of_its_oxygens_on_Hf": 0.4}, "Dy": {"effective_coordination_number": 5.57, "oxygen_bond_angstrom": 2.248, "share_of_its_oxygens_on_Si": 0.0, "share_of_its_oxygens_on_Hf": 0.54}}, "Si_O_Si_bridges": 47, "oxygens_on_one_Si": 2, "O_O_bonds": 0}, "structure_from_the_learned_potentials": {"cell_angstrom": [10.5, 10.5, 30.0], "elements": "Si O Si O O Si Si O Si O O O O Si O Si O O O O Si O Si O O Si Si Si O O O O Si O O Si O O O Si O O O Si O Si O O O O O O O Si Si O O O O O O O Si Si Si O Si O O Si O O O Hf O O O Hf Hf O Hf O O O O O O O O O O Hf O O O Hf O O O Hf O O O O O Hf O O O Hf O Hf O Hf Hf O Hf O O O O O Hf Hf O Hf Hf O O O Hf O Hf Hf O O Hf O O O Hf O Hf Hf O O C O O O O O O O O O O O C O C Dy C C C Dy O", "tags": "00001100011011111111101000011110101011010100110101001100111000000000110012211121221212212221111111212211222122122122121112221111221221122122211111111111111111111111111", "positions_angstrom": [[4.75, 7.036, 8.657], [2.42, 5.132, 5.911], [0.911, 1.338, 6.176], [9.968, 1.146, 5.407], [8.196, 0.538, 12.013], [7.15, 5.444, 9.341], [4.015, 5.354, 6.289], [6.361, 6.863, 8.867], [9.177, 10.267, 5.84], [10.209, 7.794, 9.854], [5.631, 0.348, 11.764], [8.077, 5.046, 8.01], [1.908, 2.957, 12.431], [4.33, 0.686, 10.847], [5.946, 4.45, 9.934], [0.182, 7.861, 11.426], [2.479, 4.748, 10.711], [10.149, 6.454, 12.025], [4.56, 0.475, 9.263], [2.006, 8.96, 9.304], [1.551, 4.82, 9.381], [4.184, 5.686, 7.898], [2.906, 8.599, 10.596], [8.884, 2.545, 8.122], [4.571, 6.675, 5.501], [6.017, 2.934, 6.264], [1.333, 4.062, 6.505], [6.921, 1.257, 11.398], [6.087, 6.96, 15.348], [3.965, 6.385, 15.335], [3.283, 10.03, 11.292], [9.097, 10.41, 7.48], [0.381, 2.77, 12.975], [2.568, 8.235, 5.52], [4.272, 2.331, 10.837], [8.727, 3.839, 7.149], [10.106, 9.281, 11.921], [7.024, 1.282, 9.766], [7.56, 3.459, 6.059], [9.653, 5.091, 11.225], [10.188, 4.301, 6.511], [6.648, 2.793, 11.858], [1.618, 2.688, 5.67], [0.97, 7.788, 8.873], [1.682, 6.348, 8.869], [9.721, 0.307, 11.505], [4.386, 8.223, 7.597], [0.092, 1.284, 12.405], [6.209, 0.022, 7.516], [9.821, 0.674, 9.918], [0.701, 8.116, 7.338], [10.209, 9.089, 5.32], [0.022, 4.637, 9.915], [2.806, 4.324, 12.286], [6.171, 10.5, 5.886], [0.667, 1.459, 7.776], [8.179, 5.468, 10.623], [4.459, 4.368, 12.233], [4.097, 7.582, 10.092], [5.818, 1.536, 5.424], [7.659, 10.104, 5.31], [1.819, 3.884, 8.026], [4.148, 8.184, 5.974], [5.887, 1.155, 8.625], [1.2, 8.951, 6.034], [4.926, 4.071, 5.871], [9.696, 1.158, 8.366], [5.078, 9.391, 5.384], [9.844, 3.88, 12.304], [5.357, 3.549, 11.179], [1.77, 10.483, 6.046], [5.759, 2.565, 7.835], [6.756, 0.78, 21.142], [4.332, 2.529, 24.266], [0.331, 9.532, 22.677], [6.409, 4.25, 20.864], [6.829, 7.79, 21.101], [2.696, 0.983, 19.263], [6.997, 7.779, 23.163], [3.117, 7.957, 17.452], [4.334, 6.027, 24.265], [3.188, 0.779, 24.688], [3.706, 0.126, 15.436], [5.63, 7.777, 24.635], [0.197, 2.75, 14.594], [0.333, 6.031, 22.677], [5.582, 9.531, 22.679], [6.178, 9.52, 14.354], [0.378, 4.278, 24.632], [8.107, 2.529, 22.874], [8.11, 6.029, 22.872], [3.295, 4.36, 15.54], [1.54, 0.957, 21.02], [4.03, 4.44, 17.398], [1.312, 6.044, 18.962], [2.75, 7.603, 19.268], [1.627, 4.135, 16.752], [9.635, 0.807, 19.964], [8.438, 4.279, 24.685], [0.139, 6.105, 20.556], [5.579, 2.53, 22.679], [3.19, 7.78, 24.687], [4.49, 0.429, 19.955], [1.538, 7.748, 21.081], [0.328, 2.528, 22.675], [9.583, 2.528, 24.262], [3.187, 4.28, 24.69], [1.95, 8.288, 14.699], [5.629, 4.278, 24.635], [9.586, 9.528, 24.266], [3.702, 5.76, 19.794], [9.582, 6.028, 24.262], [0.381, 0.78, 24.634], [5.546, 6.238, 20.456], [1.746, 4.279, 23.161], [2.86, 9.53, 22.875], [2.656, 4.327, 18.732], [5.582, 6.028, 22.678], [4.457, 8.129, 20.212], [9.105, 8.269, 17.152], [1.447, 4.26, 21.032], [8.44, 0.781, 24.69], [4.334, 9.529, 24.264], [6.996, 0.779, 23.164], [5.438, 4.785, 15.085], [0.248, 2.654, 16.575], [5.886, 9.502, 20.555], [9.471, 4.362, 20.233], [2.857, 2.53, 22.876], [2.86, 6.028, 22.875], [5.6, 2.342, 20.464], [5.63, 0.781, 24.637], [1.746, 0.778, 23.16], [0.232, 9.504, 20.538], [6.927, 2.323, 18.949], [8.108, 9.529, 22.881], [1.748, 7.779, 23.161], [9.705, 7.859, 20.137], [8.439, 7.776, 24.689], [0.38, 7.78, 24.633], [6.996, 4.279, 23.161], [9.122, 5.992, 17.545], [8.599, 1.138, 18.218], [0.197, 2.701, 20.585], [8.313, 8.648, 14.135], [7.342, 0.113, 16.855], [3.388, 1.2, 15.981], [1.244, 2.589, 18.861], [6.554, 6.109, 18.855], [1.752, 9.591, 19.239], [3.743, 2.811, 19.721], [9.048, 3.063, 17.523], [0.341, 6.724, 15.266], [10.224, 0.832, 17.131], [1.824, 7.853, 11.59], [3.444, 2.312, 15.331], [5.697, 9.214, 17.49], [2.943, 1.222, 17.215], [1.148, 7.494, 14.983], [2.486, 5.006, 13.708], [9.1, 7.139, 17.35], [7.716, 4.386, 18.831], [7.251, 9.075, 14.247], [5.256, 6.025, 15.238], [6.72, 9.88, 17.697], [4.313, 8.521, 15.866], [7.247, 9.904, 18.916]]}, "structure_after_r2SCAN": {"cell_angstrom": [10.5, 10.5, 30.0], "elements": "Si O Si O O Si Si O Si O O O O Si O Si O O O O Si O Si O O Si Si Si O O O O Si O O Si O O O Si O O O Si O Si O O O O O O O Si Si O O O O O O O Si Si Si O Si O O Si O O O Hf O O O Hf Hf O Hf O O O O O O O O O O Hf O O O Hf O O O Hf O O O O O Hf O O O Hf O Hf O Hf Hf O Hf O O O O O Hf Hf O Hf Hf O O O Hf O Hf Hf O O Hf O O O Hf O Hf Hf O O C O O O O O O O O O O O C O C Dy C C C Dy O", "tags": "00001100011011111111101000011110101011010100110101001100111000000000110012211121221212212221111111212211222122122122121112221111221221122122211111111111111111111111111", "positions_angstrom": [[4.75, 7.036, 8.657], [2.42, 5.132, 5.911], [0.911, 1.338, 6.176], [9.968, 1.146, 5.407], [8.262, 0.628, 11.999], [7.154, 5.458, 9.325], [4.015, 5.354, 6.289], [6.361, 6.863, 8.867], [9.177, 10.267, 5.84], [10.224, 7.836, 9.871], [5.674, 0.341, 11.731], [8.077, 5.046, 8.01], [1.94, 3.223, 12.406], [4.352, 0.7, 10.847], [5.98, 4.444, 9.924], [0.198, 7.933, 11.44], [2.642, 4.787, 10.544], [10.117, 6.548, 12.039], [4.552, 0.501, 9.262], [2.013, 8.966, 9.302], [1.587, 4.856, 9.333], [4.184, 5.686, 7.898], [2.92, 8.616, 10.587], [8.884, 2.545, 8.122], [4.571, 6.675, 5.501], [6.017, 2.934, 6.264], [1.333, 4.062, 6.505], [6.953, 1.281, 11.381], [6.148, 7.981, 15.066], [4.015, 7.469, 14.781], [3.312, 10.042, 11.296], [9.097, 10.41, 7.48], [0.422, 2.97, 12.915], [2.568, 8.235, 5.52], [4.297, 2.34, 10.877], [8.727, 3.839, 7.149], [10.201, 9.394, 11.931], [7.037, 1.284, 9.752], [7.56, 3.459, 6.059], [9.652, 5.198, 11.205], [10.188, 4.301, 6.511], [6.667, 2.803, 11.86], [1.618, 2.688, 5.67], [0.97, 7.788, 8.873], [1.696, 6.372, 8.814], [9.8, 0.421, 11.522], [4.386, 8.223, 7.597], [0.157, 1.436, 12.42], [6.209, 0.022, 7.516], [9.866, 0.733, 9.929], [0.701, 8.116, 7.338], [10.209, 9.089, 5.32], [0.086, 4.73, 9.948], [2.876, 4.537, 12.147], [6.171, 10.5, 5.886], [0.667, 1.459, 7.776], [8.189, 5.545, 10.588], [4.517, 4.436, 12.211], [4.104, 7.589, 10.092], [5.818, 1.536, 5.424], [7.659, 10.104, 5.31], [1.819, 3.884, 8.026], [4.148, 8.184, 5.974], [5.887, 1.155, 8.625], [1.2, 8.951, 6.034], [4.926, 4.071, 5.871], [9.696, 1.158, 8.366], [5.078, 9.391, 5.384], [9.789, 3.959, 12.246], [5.386, 3.566, 11.18], [1.77, 10.483, 6.046], [5.759, 2.565, 7.835], [6.765, 2.088, 20.739], [4.354, 3.839, 23.862], [0.354, 10.843, 22.274], [6.465, 5.542, 20.458], [6.863, 9.086, 20.703], [2.733, 2.23, 18.926], [7.02, 9.089, 22.759], [3.206, 9.084, 17.017], [4.357, 7.338, 23.861], [3.211, 2.09, 24.284], [3.951, 1.275, 15.449], [5.653, 9.088, 24.232], [0.341, 3.142, 14.516], [0.356, 7.341, 22.274], [5.605, 10.842, 22.275], [6.541, 10.535, 14.267], [0.401, 5.589, 24.228], [8.13, 3.839, 22.47], [8.133, 7.34, 22.468], [3.315, 5.472, 15.209], [1.601, 2.221, 20.637], [4.079, 5.653, 17.064], [1.349, 7.325, 18.564], [2.8, 8.87, 18.857], [1.663, 5.259, 16.381], [9.631, 2.131, 19.769], [8.461, 5.59, 24.282], [0.179, 7.402, 20.16], [5.602, 3.841, 22.275], [3.213, 9.09, 24.283], [4.56, 1.703, 19.461], [1.574, 9.037, 20.68], [0.351, 3.838, 22.271], [9.606, 3.838, 23.858], [3.21, 5.59, 24.286], [2.318, 9.755, 14.222], [5.652, 5.588, 24.231], [9.609, 10.838, 23.862], [3.757, 7.04, 19.399], [9.605, 7.338, 23.859], [0.404, 2.09, 24.231], [5.621, 7.523, 20.028], [1.769, 5.59, 22.758], [2.883, 10.84, 22.472], [2.687, 5.598, 18.378], [5.605, 7.339, 22.274], [4.5, 9.409, 19.791], [9.177, 9.471, 16.906], [1.472, 5.561, 20.632], [8.463, 2.091, 24.286], [4.356, 10.84, 23.86], [7.019, 2.09, 22.76], [5.49, 5.831, 14.749], [0.499, 3.54, 16.437], [5.907, 10.784, 20.17], [9.496, 5.666, 19.854], [2.88, 3.84, 22.473], [2.883, 7.338, 22.472], [5.632, 3.648, 20.058], [5.653, 2.091, 24.233], [1.769, 2.089, 22.756], [0.274, 10.784, 20.138], [6.933, 3.625, 18.542], [8.131, 10.84, 22.478], [1.771, 9.09, 22.757], [9.74, 9.15, 19.76], [8.462, 9.087, 24.285], [0.403, 9.091, 24.23], [7.018, 5.59, 22.757], [9.212, 7.158, 17.058], [8.608, 2.341, 17.972], [0.178, 3.999, 20.211], [8.585, 9.441, 14.251], [7.397, 1.325, 16.539], [3.451, 2.376, 15.734], [1.301, 3.829, 18.546], [6.649, 7.369, 18.443], [1.826, 10.842, 18.858], [3.762, 4.071, 19.358], [9.25, 4.166, 17.282], [0.737, 8.153, 14.791], [10.27, 1.811, 17.118], [1.835, 7.895, 11.593], [3.669, 3.427, 15.058], [5.892, 10.25, 17.136], [2.615, 2.484, 16.783], [1.524, 8.949, 14.513], [2.515, 5.549, 13.331], [9.175, 8.325, 16.988], [7.81, 5.623, 18.394], [7.566, 9.977, 14.256], [5.31, 7.069, 14.85], [6.83, 11.031, 17.356], [4.51, 9.605, 15.502], [7.318, 11.11, 18.598]]}, "notes_on_the_results": {"known_limit": "Where our DFT code holds a lanthanide's 4f shell in the core, it uses pslibrary's PAW files with an added f projector. That projector was set by agreement with VASP, so a repeat in VASP isn't wholly independent. "}, "run_times": ["melt and quench of 2 cells with the learned potential PET-MAD, 64 runs (167 atoms): 2,157 to 5,094 s each on 4 vCPUs (AMD EPYC, Intel Xeon).", "r²SCAN relaxation in our DFT code, 122 runs (167 atoms): 182 to 1,385 s each on 16 vCPUs (AMD EPYC, Intel Xeon).", "HSE06 single point in our DFT code, 4 runs (167 atoms): 470 to 719 s each on 16 vCPUs (AMD EPYC).", "r²SCAN relaxation in our DFT code (167 atoms): 643 s on 16 vCPUs (AMD EPYC)."]}